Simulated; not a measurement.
{"formula": "Cs2PdSe8", "space_group": "I4_1/acd", "property": "relaxed structure and ground state", "method": {"name": "SCAN", "program": "VASP 6.6.1", "in_general": "The crystal is relaxed with density functional theory in VASP, a plane-wave PAW code, using SCAN, a meta-GGA functional, with spin. DFT starts from a learned potential's guess (PET-MAD or PET-OMat) where that lies near the starting structure, and from the starting structure too where the guess goes far. A few collinear magnetic orders are tried wherever a moment survives, and the relaxation keeps the starting symmetry unless such an order lowers it. All this is at 0 K, for perfectly ordered crystals, without zero-point energy, spin–orbit coupling, a Hubbard U or long-range dispersion forces. VASP gives the energies, forces and stresses, and our own optimiser moves the atoms and the cell, with the stress corrected for the finite cutoff."}, "values": {"volume_Å3_per_atom": 34.05, "density_g_per_cm3": 4.45, "formation_energy_eV_per_atom": -0.586, "band_gap_eV": 1.44, "least_direct_gap_eV": 1.44, "magnetic_order": "none"}, "structure": {"origin_choice": 2, "cell": {"a": 15.136, "c": 13.077}, "sites": [["Cs", "16f", 0.1166, 0.3666, 0.125], ["Pd", "8a", 0, 0.25, 0.375], ["Se", "32g", 0.029, 0.0918, 0.8839], ["Se", "32g", 0.0941, 0.0044, 0.3408]], "relaxed_in": "SCAN", "starting_structure": "a calculated one from the Materials Project", "before_relaxation": {"space_group": "I4_1/acd", "origin_choice": 2, "cell": {"a": 15.221, "c": 13.165}, "sites": [["Cs", "16f", 0.1156, 0.3656, 0.125], ["Pd", "8a", 0, 0.25, 0.375], ["Se", "32g", 0.0289, 0.0917, 0.8841], ["Se", "32g", 0.0928, 0.0047, 0.3404]]}}, "notes_on_the_results": {"notes": ["Relaxed Cs₂PdSe₈: space group I4_1/acd, 44 atoms in the primitive cell, 34.05 Å³ per atom, 4.45 g/cm³", "Neighbours: Cs has 10 Se at 3.66 to 4.21 Å and 2 Pd at 4.11 Å [4 more Se at 4.68 to 4.82 Å]. Pd has 4 Se at 2.44 Å [PdSe₄ square]. Se1 has 1 Se at 2.35 Å, 1 Pd at 2.44 Å (Se–Se–Pd 113°) and 3 Cs (1 at 3.66, 1 at 3.69 and 1 at 3.90 Å). Se2 has 2 Se at 2.35 and 2.38 Å (106° apart) and 2 Cs at 3.84 and 4.21 Å.", "Formation energy: −0.586 eV per atom, from bcc Cs (space group Im-3m), fcc Pd (space group Fm-3m, ferromagnetic in SCAN, unlike the real metal) and trigonal Se (space group P3_121).", "Magnetism: no moments survive from a start with parallel spins.", "Band gap (SCAN): 1.44 eV, direct, at the zone-boundary point k = (1, 0, 0). Here k is in the reciprocal axes of the conventional cell."]}, "run_times": {"this_calculation": ["The learned potential PET-MAD, first guess at the structure, which DFT may not use (44 atoms): 11 s on 4 vCPUs (Intel Xeon).", "VASP, SCAN single point, 2 runs (44 atoms): 15 min (3×3×3 k-mesh) and 28 min (4 k-points, spin-polarised, light settings) on 16 vCPUs.", "The learned potential PET-OMat, finite-difference Hessian to precondition DFT's relaxation (44 atoms): 11 s on 4 vCPUs (AMD EPYC).", "VASP, SCAN relaxation (44 atoms, 4 k-points, 4 steps): 25 min on 16 vCPUs (Intel Xeon).", "VASP, SCAN single point with band energies (44 atoms, 2×2×2 k-mesh, bands at 13 k-points): 41 min on 16 vCPUs (AMD EPYC).", "Together these used 29 vCPU-hours."]}}